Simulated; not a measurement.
{"formula": "Y3Ir2CuAl3", "space_group": "P-62m", "property": "relaxed structure and formation energy", "method": {"name": "r²SCAN", "program": "our DFT code", "known_error": "On alloys and other crystals with few anions or none in our tests, it missed measured formation enthalpies by 0.05 eV per atom and volumes by 1.5% on average. Its competing phases and elements may have used any of our builds. Put on one zero, their energies agreed within 0.13 meV per atom in nine of ten, but about one magnetic run in fifty ended in another state."}, "notes": ["A learned potential took the relaxation's first steps, and DFT finished it. No distortion of lower symmetry was looked for, except any that an order of spins or orbitals brings, so the crystal may be unstable against one.", "The values with spin–orbit coupling rest on a further run, with no atom moved. All the others leave it out. In our tests on six compounds, our DFT code and VASP differed by 0.01 eV per atom on average in the coupling's effect on the formation energy.", "The hull is built from a list of measured and predicted phases of these elements, in the same method. Most of those were relaxed by a learned potential and then loosely by DFT, which in a few left the potential's cell as it was.", "In our tests the cohesive energies of 22 transition metals missed by 0.4 eV per atom on average, and a compound carries its elements' errors in proportion.", "The states at the Fermi level are averaged over about 0.1 eV.", "The formation energy is relative to hcp Y (ferromagnetic in r²SCAN, unlike the real metal; the moments lower that metal by about 40 meV per Y atom), fcc Ir, fcc Cu and fcc Al.", "Our list of phases has no other structure of this formula, so none was compared."], "values": {"formation_energy_eV_per_atom": -0.79, "energy_above_hull_meV_per_atom": 62, "cohesive_energy_eV_per_atom": 5.38, "band_gap_eV": 0.0, "states_at_fermi_level_per_eV_per_atom": 0.47, "unenhanced_sommerfeld_coefficient_mJ_per_K2_per_mol_of_atoms": 1.1, "density_g_per_cm3": 7.79, "volume_Å3_per_atom": 18.86, "magnetic_order": "none", "formation_energy_with_spin_orbit_eV_per_atom": -0.78, "band_gap_with_spin_orbit_eV": 0.0, "states_at_fermi_level_with_spin_orbit_per_eV_per_atom": 0.49, "dimensions_of_bonding": 3, "is_polar": false, "nearest_neighbours_Å": {"Cu–Al": 2.62, "Ir–Al": 2.7, "Y–Cu": 2.88}, "neighbours": {"Y": "1 Cu at 2.88 Å, 4 Ir at 2.92 Å, 6 Al (2 at 3.15 and 4 at 3.23 Å) and 4 Y at 3.62 Å", "Ir": "3 Al at 2.70 Å and 6 Y at 2.92 Å", "Cu": "6 Al at 2.62 Å and 3 Y at 2.88 Å", "Al": "2 Cu at 2.62 Å, 2 Ir at 2.70 Å, 2 Al at 2.87 Å and 6 Y (2 at 3.15 and 4 at 3.23 Å)"}, "lowest_mixture_of_other_formulas": [{"formula": "Y6Ir5Al7", "space_group": "P6_3/mcm", "share_of_atoms": 0.8, "formation_energy_eV_per_atom": -0.984, "structure_is_by_analogy": true}, {"formula": "YCu2", "space_group": "Imma", "share_of_atoms": 0.133, "formation_energy_eV_per_atom": -0.244, "structure_is_from": "the Materials Project"}, {"formula": "YCuAl", "space_group": "P-62m", "share_of_atoms": 0.067, "formation_energy_eV_per_atom": -0.483, "structure_is_from": "the Materials Project"}], "energy_above_that_mixture_meV_per_atom": 62}, "structure": {"cell": {"a": 6.938, "c": 4.072}, "sites": [["Y", "3f", 0.415, 0, 0], ["Ir", "2d", "1/3", "2/3", 0.5], ["Cu", "1a", 0, 0, 0], ["Al", "3g", 0.7614, 0, 0.5]], "relaxed_in": "r²SCAN", "before_relaxation": {"source": "a calculated one from the Open Quantum Materials Database", "space_group": "P-62m", "cell": {"a": 6.986, "c": 4.076}, "sites": [["Y", "3f", 0.4151, 0, 0], ["Ir", "2d", "1/3", "2/3", 0.5], ["Cu", "1a", 0, 0, 0], ["Al", "3g", 0.7588, 0, 0.5]]}}, "notes_on_the_results": {"notes": ["No lower state came from starting with parallel or opposed spins."]}, "run_times": {"relaxation_and_ground_state": ["The learned potential PET-MAD, first guess at the structure, which DFT may not use (9 atoms): 13 s on 4 vCPUs (AMD EPYC).", "Our DFT code, r²SCAN single point, 12 runs: from 5 s (9 atoms, 250 k-points, light settings) to 33 s (9 atoms, 588 k-points) on 4 vCPUs, summing to 2.8 min.", "Our DFT code, r²SCAN single point, 2 runs (18 atoms, spin-polarised, light settings): 37 s (180 k-points) and 44 s (162 k-points) on 16 vCPUs (Intel Xeon).", "Our DFT code, r²SCAN relaxation (9 atoms, 243 k-points, 5 steps): 26 s on 4 vCPUs (Intel Xeon).", "Our DFT code, r²SCAN single point with band energies (9 atoms, 360 k-points, bands at 134 k-points): 9 s on 16 vCPUs (AMD EPYC).", "Our DFT code, r²SCAN single point with density of states (9 atoms, 175 k-points, 1,400-point k-mesh for the density of states): 29 s on 4 vCPUs (Intel Xeon).", "Our DFT code, r²SCAN+SOC single point with density of states (9 atoms, 175 k-points, 1,400-point k-mesh for the density of states): 16 s on 16 vCPUs (AMD EPYC).", "Together these used 44 vCPU-minutes."]}}